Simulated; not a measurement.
{"formula": "Sc2Te3", "space_group": "Immm", "property": "surface energy and band edges", "of": {"face": "(0 0 1)", "termination": "half a plane of Te, with Sc at 2.06 Å beneath it as cut"}, "method": {"name": "r²SCAN+rVV10 on a slab, with HSE06 for the band edges that are marked so", "program": "dft", "known_error": "In our tests on ten faces, ionisation energies were on average 0.4 eV off in HSE06 and 0.8 in r²SCAN, and up to 1.1 and 1.7 too low (MgO), and seven faces' affinities 0.3 and 0.4 eV off on average, and up to 0.9 and 1.2; the surface energy is untested."}, "notes": ["The cut leaves half of one plane on each side, and a face that ends in a whole plane can have very different values.", "The cut breaks 8.4 Sc–Te (2.90 Å) bonds per nm², for the two new faces together.", "The slab is bare and stoichiometric. A learned potential (PET-OMat) chose its cut and starting positions, from which r²SCAN+rVV10 relaxed it, with its middle held. A reconstruction may have been missed.", "The remaining notes are on the crystal's structure and ground state.", "With spin–orbit coupling a gap in r²SCAN+rVV10 is usually too narrow, so it needn't be nearer the real one than the gap without."], "caution": "Some of these results are doubtful; see the notes after them.", "structure": {"cell": {"a": 4.085, "b": 5.829, "c": 12.594}, "sites": [["Sc", "4i", 0, 0, 0.1639], ["Te", "2b", 0, 0.5, 0.5], ["Te", "4j", 0.5, 0, 0.3276]], "relaxed_in": "r²SCAN+rVV10", "starting_structure": "a calculated one from the Alexandria database", "slab": {"atoms": 30, "thickness_A": 18.9, "surface_cell": {"a": 7.12, "b": 7.12, "gamma": 70.1}}}, "values": {"surface_energy_J_per_m2": 0.61, "ionisation_energy_eV": 5.42, "electron_affinity_eV": 5.19, "ionisation_energy_hse06_eV": 5.6, "electron_affinity_hse06_eV": 5.02, "gap_at_face_eV": 0.24, "tensile_surface_stress_averaged_over_directions_N_per_m": -0.2, "outer_atoms_move_out_from_slab_middle_A": {"Te": -0.12}}, "ground_state": {"method": "r²SCAN+rVV10", "program": "dft", "energy_above_hull_meV_per_atom": 36, "magnetic_order": "none"}, "notes_on_the_results": {"notes": ["The values leave out spin–orbit coupling, which takes the crystal's gap from 0.24 to 0.00 eV, and can move both band edges. If it inverts the bands, the real face may have states that cross the gap.", "The remaining notes are on the crystal's structure and ground state.", "The crystal lies 36 meV per atom above another structure of this formula, a measured one (COD 9008008) in space group Fddd.", "In r²SCAN+rVV10, a gap as narrow as this crystal's is often half the real one, or less."]}, "run_times": {"this_property": ["The learned potential PET-OMat, first guess at the structure, which DFT may not use (5 atoms): 9 s on 4 vCPUs (Intel Xeon).", "The learned potential PET-OMat, screening and relaxations of candidate slabs, 3 runs (at most 128 atoms): from 22 s (1 face) to 2.0 min (14 faces) on 16 vCPUs, summing to 2.9 min.", "r²SCAN+rVV10 relaxation in a fixed cell, 6 runs (cell with vacuum): from 18 s (30 atoms, 16 k-points, 2 steps) to 27 s (35 atoms, 12 k-points, 2 steps) on 16 vCPUs, summing to 2.3 min.", "r²SCAN+rVV10 single point, 5 runs (cell with vacuum): from 9 s (20 atoms, 28 k-points) to 30 s (30 atoms, 16 k-points) on 16 vCPUs, summing to 92 s.", "r²SCAN+rVV10 single point, 7 runs: from 20 s (10 atoms, 96 k-points) to 32 s (25 atoms, 8 k-points, cell with vacuum) on 4 vCPUs (Intel Xeon), summing to 3.0 min.", "r²SCAN+rVV10 single point with band energies, 3 runs (cell with vacuum): from 19 s (20 atoms, 28 k-points, bands at 32 k-points) to 25 s (35 atoms, 21 k-points, bands at 21 k-points) on 16 vCPUs (AMD EPYC), summing to 69 s.", "r²SCAN+rVV10 single point with band energies (5 atoms, 135 k-points, bands at 1 k-point): 7 s on 4 vCPUs (Intel Xeon).", "HSE06 single point with band energies (5 atoms, 135 k-points, bands at 4 k-points): 19 s on 16 vCPUs (AMD EPYC).", "HSE06 single point, 3 runs (cell with vacuum): from 26 s (20 atoms, 9 k-points) to 98 s (25 atoms, 8 k-points) on 16 vCPUs, summing to 2.7 min.", "Together these used 3.1 vCPU-hours.", "These runs were for 3 cuts of its faces together."]}}